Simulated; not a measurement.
{"formula": "Pd2Au3Zn", "space_group": "P-1", "property": "relaxed structure and formation energy", "method": {"name": "r²SCAN", "program": "dft", "known_error": "On alloys and other crystals with few anions or none in our tests, it missed measured formation enthalpies by 0.05 eV per atom and volumes by 1.5% on average. Its competing phases and elements may have used any of our builds. Put on one zero, their energies agreed within 0.13 meV per atom in nine of ten, but about one magnetic run in fifty ended in another state."}, "notes": ["A learned potential took the relaxation's first steps, and DFT finished it. No distortion of lower symmetry was looked for, except any that an order of spins or orbitals brings, so the crystal may be unstable against one.", "The values with spin–orbit coupling rest on a further run, with no atom moved. All the others leave it out.", "The hull is built from a list of measured and predicted phases of these elements, in the same method. Most of those were relaxed by a learned potential and then loosely by DFT, which in a few left the potential's cell as it was.", "In our tests the cohesive energies of 22 transition metals missed by 0.4 eV per atom on average, and a compound carries its elements' errors in proportion.", "The states at the Fermi level are averaged over about 0.1 eV.", "A label such as Pd1 counts that element's sites, in the structure's order.", "The formation energy is relative to fcc Pd (ferromagnetic in r²SCAN, unlike the real metal; the moments lower that metal by about 10 meV per Pd atom), fcc Au and hcp Zn.", "Our list of phases has no other structure of this formula, so none was compared."], "values": {"formation_energy_eV_per_atom": -0.217, "energy_above_hull_meV_per_atom": 55, "cohesive_energy_eV_per_atom": 3.54, "band_gap_eV": 0.0, "states_at_fermi_level_per_eV_per_atom": 0.33, "unenhanced_sommerfeld_coefficient_mJ_per_K2_per_mol_of_atoms": 0.77, "density_g_per_cm3": 15.02, "volume_Å3_per_atom": 16.01, "magnetic_order": "none", "formation_energy_with_spin_orbit_eV_per_atom": -0.222, "band_gap_with_spin_orbit_eV": 0.0, "states_at_fermi_level_with_spin_orbit_per_eV_per_atom": 0.34, "dimensions_of_bonding": 3, "is_polar": false, "nearest_neighbours_Å": {"Pd–Zn": 2.64, "Au–Zn": 2.7, "Pd–Au": 2.76}, "neighbours": {"Pd1": "3 Zn (1 at 2.64, 1 at 2.72 and 1 at 2.98 Å), 6 Au at 2.76 to 2.89 Å and 3 Pd (1 at 2.76, 1 at 2.90 and 1 at 2.94 Å) [cuboctahedron]", "Pd2": "2 Zn at 2.65 and 2.74 Å, 6 Au at 2.77 to 2.93 Å and 4 Pd at 2.79 to 2.94 Å [cuboctahedron]", "Au1": "5 Pd at 2.77 to 2.89 Å, 6 Au at 2.78 to 2.93 Å and 1 Zn at 2.80 Å [cuboctahedron]", "Au2": "3 Zn (1 at 2.73, 1 at 2.89 and 1 at 2.96 Å), 3 Pd (1 at 2.76, 1 at 2.81 and 1 at 2.88 Å) and 6 Au at 2.76 to 2.92 Å [cuboctahedron]", "Au3": "2 Zn at 2.70 and 2.86 Å, 6 Au at 2.76 to 2.95 Å and 4 Pd at 2.78 to 2.93 Å [cuboctahedron]", "Zn": "5 Pd at 2.64 to 2.98 Å, 6 Au at 2.70 to 2.96 Å and 1 Zn at 3.06 Å [cuboctahedron]"}, "lowest_mixture_of_other_formulas": [{"formula": "Pd2Au2Zn", "space_group": "I4/mmm", "share_of_atoms": 0.667, "formation_energy_eV_per_atom": -0.325, "structure_is_by_analogy": true}, {"formula": "PdAu5", "space_group": "Cmmm", "share_of_atoms": 0.2, "formation_energy_eV_per_atom": -0.064, "structure_is_from": "Alexandria"}, {"formula": "PdAu2Zn", "space_group": "P4/mmm", "share_of_atoms": 0.133, "formation_energy_eV_per_atom": -0.312, "structure_is_from": "Alexandria"}], "energy_above_that_mixture_meV_per_atom": 55}, "structure": {"cell": {"a": 4.936, "b": 6.472, "c": 6.914, "alpha": 113.16, "beta": 91.48, "gamma": 106.63}, "sites": [["Pd", "2i", 0.0782, 0.3835, 0.3065], ["Pd", "2i", 0.2928, 0.6228, 0.0373], ["Au", "2i", 0.1255, 0.1304, 0.8804], ["Au", "2i", 0.1996, 0.8685, 0.4531], ["Au", "2i", 0.4764, 0.1429, 0.2216], ["Zn", "2i", 0.3713, 0.3818, 0.6445]], "relaxed_in": "r²SCAN", "before_relaxation": {"source": "a calculated one from the Alexandria database", "space_group": "P-1", "cell": {"a": 4.952, "b": 6.531, "c": 7.004, "alpha": 112.98, "beta": 90.82, "gamma": 106.3}, "sites": [["Pd", "2i", 0.073, 0.383, 0.3041], ["Pd", "2i", 0.2926, 0.6224, 0.0378], ["Au", "2i", 0.1254, 0.1305, 0.8795], ["Au", "2i", 0.2008, 0.8677, 0.4537], ["Au", "2i", 0.4733, 0.1398, 0.2197], ["Zn", "2i", 0.3705, 0.3831, 0.6429]]}}, "notes_on_the_results": {"notes": ["No lower state came from starting with parallel spins."]}, "run_times": {"relaxation_and_ground_state": ["The learned potential PET-MAD, first guess at the structure, which DFT may not use (12 atoms): 14 s on 4 vCPUs (AMD EPYC).", "r²SCAN single point (12 atoms, 48 k-points, spin-polarised): 13 s on 4 vCPUs (AMD EPYC).", "r²SCAN single point, 4 runs (12 atoms): from 9 s (175 k-points, light settings) to 21 s (490 k-points) on 16 vCPUs, summing to 62 s.", "r²SCAN relaxation, 2 runs (12 atoms): 29 s (240 k-points, 7 steps) and 51 s (490 k-points, 5 steps) on 16 vCPUs (AMD EPYC).", "r²SCAN single point with band energies (12 atoms, 240 k-points, bands at 594 k-points): 51 s on 16 vCPUs (Intel Xeon).", "r²SCAN single point with density of states (12 atoms, 120 k-points, 960-point k-mesh for the density of states): 28 s on 16 vCPUs (Intel Xeon).", "r²SCAN+SOC single point with density of states (12 atoms, 120 k-points, 960-point k-mesh for the density of states): 2.9 min on 16 vCPUs (Intel Xeon).", "Together these used 1.8 vCPU-hours."]}}